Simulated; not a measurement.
{"formula": "RbLi2Mg2F7", "space_group": "I4/mmm", "property": "spin–orbit splittings at the band edges", "method": {"name": "r²SCAN with spin–orbit coupling", "program": "dft", "known_error": "In our tests on 11 semiconductors with no atom heavier than tellurium, r²SCAN's split-off energies were typically 5% under the measured ones (in Carrier and Wei, arXiv:cond-mat/0403409), while its gaps are usually too narrow, and its spin splittings have had only one test against measurement (Sakano et al., arXiv:1205.3005)."}, "notes": ["The bands, and so the gap, were made self-consistent with spin–orbit coupling, with no atom moved.", "The crystal has an inversion, which with time reversal keeps every level twofold, so no band's spins are split.", "Coordinates of k are in the reciprocal axes of the conventional cell.", "The remaining notes are on the crystal's structure and ground state.", "The gap of a halide in r²SCAN is typically 25 to 35% too narrow, by our tests."], "values": {"r²SCAN_gap_without_the_coupling_eV": 8.38, "r²SCAN_gap_with_the_coupling_eV": 8.38, "valence_top_at": "near k = (0.5, 0.5, 0.08)", "conduction_bottom_at": "Γ", "valence_spin_splitting_meV": 0, "valence_spin_splitting_coefficient_α_eV_Å": 0, "conduction_spin_splitting_meV": 0, "conduction_spin_splitting_coefficient_α_eV_Å": 0}, "structure": {"cell": {"a": 4, "c": 16.723}, "sites": [["Rb", "2a", 0, 0, 0], ["Li", "4d", 0, 0.5, 0.25], ["Mg", "4e", 0, 0, 0.3805], ["F", "2b", 0, 0, 0.5], ["F", "4e", 0, 0, 0.263], ["F", "8g", 0, 0.5, 0.1248]], "relaxed_in": "r²SCAN", "starting_structure": "a calculated one from the Alexandria database"}, "ground_state": {"method": "r²SCAN", "program": "dft", "energy_above_hull_meV_per_atom": 16, "magnetic_order": "none"}, "notes_on_the_results": {"notes": ["Without the coupling, neither edge is a threefold level that lies clear of the other bands, so no split-off energy is given."]}, "run_times": {"this_property": ["r²SCAN+SOC single point with band energies (12 atoms, 64 k-points, with a search for the band edges over many further k-points): 11 s on 16 vCPUs (Intel Xeon)."]}}